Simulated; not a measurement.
{"series": "Core levels after adsorption of the methylchlorosilanes on bare α-Al₂O₃(0001)", "what_changes": "the number of Cl", "about": "These values are gathered from the members' own records, and the series may have further members that aren't given here. A pair of members is compared in the methods that have both. The methods disagree on it if two put it in opposite orders, each by more than any stated margin, and it's otherwise too close to tell if one is within that margin. Signs are counted likewise. A percentage is null where the mean size is within the margin. Agreement between methods doesn't show that they're right.", "quantities": [{"quantity": "Si 2p3/2 binding energy from the clean face's vacuum level, in eV", "methods_and_checks": ["Plane-wave PAW DFT in VASP 6.6.1, as the difference of total energies with and without a core hole, corrected on a surface for the hole's periodic images. Each functional takes the same structure, which r²SCAN+rVV10 in our DFT code relaxed, mostly from a learned potential's proposal. Each element's binding energies are tied to one measured line, so the functionals' agreement on their size shows little, and it's their changes between members that test them. The runs have a frozen core, and on our test molecules r²SCAN's 2p shifts of Al, Si, P and S were on average 6 to 7% larger than all-electron PySCF's, by up to 0.6 eV, and some metals' were off by as large a share or more. A small shift whose initial- and final-state parts nearly cancel can be off by a larger one. A member with unlike atoms of an element gives the sort that its note names. Unless the quantity names an element, that atom can be of another element from one member to the next, as the one that binds comes first. Outside metals each face has its own zero, its vacuum level, so a change of binding energy between faces includes that of their potentials, and spectra wouldn't show it as it stands. Members can differ in their site and coverage, and their own records have the known errors."], "members": [{"member": "SiMe3Cl", "note": "2p3/2 of Si in SiMe3Cl, bonded to 3 C and Cl; its sort is unchecked against measurements", "r²SCAN": 107.04, "HSE06": 107.09, "PBEsol": 106.97}, {"member": "SiCl4", "note": "2p3/2 of Si in SiCl4, bonded to 4 Cl; its sort is unchecked against measurements", "r²SCAN": 109.88, "HSE06": 110.0, "PBEsol": 109.58}], "agreement": {"margin": 0.1, "all methods": {"on_each_member's_sign": {"agree": 2, "disagree": 0}, "on_each_pair's_order": {"agree": 1, "disagree": 0}}, "HSE06 against r²SCAN": {"on_each_member's_sign": {"agree": 2, "disagree": 0}, "on_each_pair's_order": {"agree": 1, "disagree": 0}, "mean_difference": 0.085, "mean_absolute_difference_as_percent_of_the_mean_size": 0.1, "mean_absolute_difference_in_changes_between_members_as_percent_of_their_mean_size": 2.5}, "PBEsol against r²SCAN": {"on_each_member's_sign": {"agree": 2, "disagree": 0}, "on_each_pair's_order": {"agree": 1, "disagree": 0}, "mean_difference": -0.185, "mean_absolute_difference_as_percent_of_the_mean_size": 0.2, "mean_absolute_difference_in_changes_between_members_as_percent_of_their_mean_size": 8.1}}}, {"quantity": "shift of the named atom's line from the free molecule's, in eV", "methods_and_checks": ["Plane-wave PAW DFT in VASP 6.6.1, as the difference of total energies with and without a core hole, corrected on a surface for the hole's periodic images. Each functional takes the same structure, which r²SCAN+rVV10 in our DFT code relaxed, mostly from a learned potential's proposal. Each element's binding energies are tied to one measured line, so the functionals' agreement on their size shows little, and it's their changes between members that test them. The runs have a frozen core, and on our test molecules r²SCAN's 2p shifts of Al, Si, P and S were on average 6 to 7% larger than all-electron PySCF's, by up to 0.6 eV, and some metals' were off by as large a share or more. A small shift whose initial- and final-state parts nearly cancel can be off by a larger one. A member with unlike atoms of an element gives the sort that its note names. Unless the quantity names an element, that atom can be of another element from one member to the next, as the one that binds comes first. Outside metals each face has its own zero, its vacuum level, so a change of binding energy between faces includes that of their potentials, and spectra wouldn't show it as it stands. Members can differ in their site and coverage, and their own records have the known errors."], "members": [{"member": "SiMe3Cl", "note": "2p3/2 of Si in SiMe3Cl, bonded to 3 C and Cl; counted from free SiMe3Cl's Si bonded to 3 C and Cl; its sort is unchecked against measurements", "r²SCAN": 0.12, "HSE06": 0.14, "PBEsol": 0.08}, {"member": "SiCl4", "note": "2p3/2 of Si in SiCl4, bonded to 4 Cl; counted from free SiCl4's Si bonded to 4 Cl; its sort is unchecked against measurements", "r²SCAN": -0.32, "HSE06": -0.28, "PBEsol": -0.4}], "agreement": {"margin": 0.1, "all methods": {"on_each_member's_sign": {"agree": 1, "disagree": 0, "too_close_to_tell": 1}, "on_each_pair's_order": {"agree": 1, "disagree": 0}}, "HSE06 against r²SCAN": {"on_each_member's_sign": {"agree": 2, "disagree": 0}, "on_each_pair's_order": {"agree": 1, "disagree": 0}, "mean_difference": 0.03, "mean_absolute_difference_as_percent_of_the_mean_size": 13.6, "mean_absolute_difference_in_changes_between_members_as_percent_of_their_mean_size": 4.5}, "PBEsol against r²SCAN": {"on_each_member's_sign": {"agree": 1, "disagree": 0, "too_close_to_tell": 1}, "on_each_pair's_order": {"agree": 1, "disagree": 0}, "mean_difference": -0.06, "mean_absolute_difference_as_percent_of_the_mean_size": 27.3, "mean_absolute_difference_in_changes_between_members_as_percent_of_their_mean_size": 9.1}}}, {"quantity": "Cl 2p3/2 binding energy from the clean face's vacuum level, in eV", "methods_and_checks": ["Plane-wave PAW DFT in VASP 6.6.1, as the difference of total energies with and without a core hole, corrected on a surface for the hole's periodic images. Each functional takes the same structure, which r²SCAN+rVV10 in our DFT code relaxed, mostly from a learned potential's proposal. Each element's binding energies are tied to one measured line, so the functionals' agreement on their size shows little, and it's their changes between members that test them. The runs have a frozen core, and on our test molecules r²SCAN's 2p shifts of Al, Si, P and S were on average 6 to 7% larger than all-electron PySCF's, by up to 0.6 eV, and some metals' were off by as large a share or more. A small shift whose initial- and final-state parts nearly cancel can be off by a larger one. A member with unlike atoms of an element gives the sort that its note names. Unless the quantity names an element, that atom can be of another element from one member to the next, as the one that binds comes first. Outside metals each face has its own zero, its vacuum level, so a change of binding energy between faces includes that of their potentials, and spectra wouldn't show it as it stands. Members can differ in their site and coverage, and their own records have the known errors."], "members": [{"member": "SiMe3Cl", "note": "2p3/2 of Cl in SiMe3Cl, bonded to Si, and to Al of the surface; its sort is unchecked against measurements", "r²SCAN": 205.98, "HSE06": 205.96, "PBEsol": 205.92}, {"member": "SiCl4", "note": "2p3/2 of Cl in SiCl4, bonded to Si, and to Al of the surface; its sort is unchecked against measurements", "r²SCAN": 206.79, "HSE06": 206.79, "PBEsol": 206.68}], "agreement": {"margin": 0.1, "all methods": {"on_each_member's_sign": {"agree": 2, "disagree": 0}, "on_each_pair's_order": {"agree": 1, "disagree": 0}}, "HSE06 against r²SCAN": {"on_each_member's_sign": {"agree": 2, "disagree": 0}, "on_each_pair's_order": {"agree": 1, "disagree": 0}, "mean_difference": -0.01, "mean_absolute_difference_as_percent_of_the_mean_size": 0.0, "mean_absolute_difference_in_changes_between_members_as_percent_of_their_mean_size": 2.5}, "PBEsol against r²SCAN": {"on_each_member's_sign": {"agree": 2, "disagree": 0}, "on_each_pair's_order": {"agree": 1, "disagree": 0}, "mean_difference": -0.085, "mean_absolute_difference_as_percent_of_the_mean_size": 0.0, "mean_absolute_difference_in_changes_between_members_as_percent_of_their_mean_size": 6.2}}}, {"quantity": "shift from the substrate's own line, of a surface atom that the species has changed, in eV", "methods_and_checks": ["Plane-wave PAW DFT in VASP 6.6.1, as the difference of total energies with and without a core hole, corrected on a surface for the hole's periodic images. Each functional takes the same structure, which r²SCAN+rVV10 in our DFT code relaxed, mostly from a learned potential's proposal. Each element's binding energies are tied to one measured line, so the functionals' agreement on their size shows little, and it's their changes between members that test them. The runs have a frozen core, and on our test molecules r²SCAN's 2p shifts of Al, Si, P and S were on average 6 to 7% larger than all-electron PySCF's, by up to 0.6 eV, and some metals' were off by as large a share or more. A small shift whose initial- and final-state parts nearly cancel can be off by a larger one. A member with unlike atoms of an element gives the sort that its note names. Unless the quantity names an element, that atom can be of another element from one member to the next, as the one that binds comes first. Outside metals each face has its own zero, its vacuum level, so a change of binding energy between faces includes that of their potentials, and spectra wouldn't show it as it stands. Members can differ in their site and coverage, and their own records have the known errors."], "members": [{"member": "SiMe3Cl", "note": "2p3/2 of surface Al bonded to 3 O, and to Cl of the species; its sort is unchecked against measurements", "r²SCAN": -0.03, "HSE06": 0.03, "PBEsol": 0.05}, {"member": "SiCl4", "note": "2p3/2 of surface Al bonded to 3 O, and to Cl of the species; its sort is unchecked against measurements", "r²SCAN": 0.12, "HSE06": 0.19, "PBEsol": 0.19}], "agreement": {"margin": 0.1, "all methods": {"on_each_member's_sign": {"agree": 1, "disagree": 0, "too_close_to_tell": 1}, "on_each_pair's_order": {"agree": 1, "disagree": 0}}, "HSE06 against r²SCAN": {"on_each_member's_sign": {"agree": 1, "disagree": 0, "too_close_to_tell": 1}, "on_each_pair's_order": {"agree": 1, "disagree": 0}, "mean_difference": 0.065, "mean_absolute_difference_as_percent_of_the_mean_size": null, "mean_absolute_difference_in_changes_between_members_as_percent_of_their_mean_size": 6.7}, "PBEsol against r²SCAN": {"on_each_member's_sign": {"agree": 1, "disagree": 0, "too_close_to_tell": 1}, "on_each_pair's_order": {"agree": 1, "disagree": 0}, "mean_difference": 0.075, "mean_absolute_difference_as_percent_of_the_mean_size": null, "mean_absolute_difference_in_changes_between_members_as_percent_of_their_mean_size": 6.7}}}]}